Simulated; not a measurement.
{"formula": "K2NF7", "space_group": "P-1", "property": "refractive index and optical absorption", "method": {"name": "r²SCAN by independent particles, moved to HSE06's gap, without excitons, local fields, phonons or spin–orbit coupling", "program": "dft", "known_error": "We have no test on magnets, and in our tests on 54 other crystals with direct gaps over 1.2 eV, it missed the refractive index measured below the gap by 3% on average."}, "notes": ["In a magnet one shift for all transitions is crude, and those within an ion's own shell, which colour many such crystals, are missing. Local fields, which are strong in a molecule or a molecular ion, would lower the index most along its bonds, and can halve the birefringence.", "The onsets share the error of HSE06's gap. We have no test on such magnets, and in our tests on 44 magnetic insulators of 3d metals HSE06 missed the measured gap by 0.7 eV on average.", "Coordinates of k are in the reciprocal axes of the conventional cell.", "The remaining notes are on the crystal's structure and ground state.", "Where the moments lie on non-metals, the gap in r²SCAN can be far narrower than a hybrid functional's.", "r²SCAN can choose the wrong magnetic order, or give one to a crystal that really has none."], "caution": "The crystal's structure or ground state is in some doubt; see the notes after the results.", "structure": {"cell": {"a": 7.167, "b": 7.814, "c": 7.987, "alpha": 77.5, "beta": 63.56, "gamma": 63.04}, "sites": [["K", "2i", 0.114, 0.0241, 0.2491], ["K", "2i", 0.3795, 0.9901, 0.7504], ["N", "2i", 0.2987, 0.5742, 0.2933], ["F", "2i", 0.0665, 0.86, 0.011], ["F", "2i", 0.1781, 0.1416, 0.5044], ["F", "2i", 0.1851, 0.4982, 0.2516], ["F", "2i", 0.2659, 0.5106, 0.4749], ["F", "2i", 0.3206, 0.8612, 0.4956], ["F", "2i", 0.4392, 0.1403, 0.99], ["F", "2i", 0.4755, 0.5467, 0.8033]], "relaxed_in": "r²SCAN", "starting_structure": "a calculated one from the Alexandria database"}, "values": {"refractive_index_at_long_wavelengths": 1.4, "electronic_permittivity": 1.96, "refractive_index_at_589_nm": 1.42, "refractive_index_at_589_nm_by_polarisation": {"at 25° from a": 1.34, "along c": 1.34, "perpendicular to the ac plane": 1.56}, "birefringence_at_long_wavelengths": 0.188, "birefringence_at_589_nm": 0.223, "abbe_number": 30, "onset_of_direct_absorption_at_1_per_μm_eV": 4.6, "onset_above_band_gap_eV": 0.08, "onset_of_direct_absorption_at_10_per_μm_eV": 5.04, "direct_absorption_at_589_nm_per_μm": 0, "efficiency_of_an_ideal_solar_cell_0.5_μm_thick_by_direct_absorption_percent": 0.0}, "ground_state": {"method": "r²SCAN", "program": "dft", "energy_above_hull_meV_per_atom": 29, "magnetic_order": "ferromagnetic", "kind_of_order_is_decided_in_this_method": false}, "notes_on_the_results": {"notes": ["Every transition is moved up by 1.95 eV, which makes the least direct gap 4.55 eV, as in HSE06. The band gap in HSE06 is 4.52 eV, and without phonons nothing is absorbed between the two.", "The transition across r²SCAN's least direct gap, at the zone-boundary point k = (0, 0.5, 0), is forbidden or nearly so: its Kane energy 2|p|²/m is under 0.01 eV. The first transition at that point whose mean Kane energy is 1 eV or more lies 1.11 eV higher.", "The polarisations' onsets lie close together: their spread, from where one reaches 1 per μm to where all do, is 0.02 eV.", "Up to 12 eV, the mean ε₂, smoothed by 0.1 eV, has peaks of 0.42 at 5.1 eV, 6.5 at 5.7 eV and 1.2 at 10.0 eV.", "The remaining notes are on the crystal's structure and ground state.", "The magnetic order is undecided, since the lowest states are too close to rank with confidence."]}, "run_times": {"this_property": ["HSE06 single point with band energies (20 atoms, 3×3×3 k-mesh, bands at 9 k-points, spin-polarised): 70 s on 16 vCPUs (Intel Xeon).", "r²SCAN single point with independent-particle optics (20 atoms, 180 k-points, 90-point k-mesh for the optics, 145 bands, k·p interpolation between the k-points, spin-polarised): 42 s on 16 vCPUs (AMD EPYC).", "r²SCAN single point with independent-particle optics (20 atoms, 180 k-points, 1 k-point for the optics, 35 empty bands, spin-polarised): 2.4 min on 16 vCPUs (Intel Xeon).", "Together these used 69 vCPU-minutes."]}}